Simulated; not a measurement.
{"step": "HCOOH* → HCOO* + H*", "covered_by": "(EtCp)*, 2 in the cell, or 1.3 a nm²", "abbreviations": {"EtCp": "ethylcyclopentadienyl, C7H9"}, "face": "Ru(0001)", "about": "Part of a network of reactions for the thermal atomic layer deposition of Ru on itself. The slab was cut from the crystal at rev-vdW-DF2's lattice (a = 2.711, c = 4.276 Å), and is 6.4 Å thick, with its lowest 50% of atoms held. In rev-vdW-DF2's tests of this slab with Cl, CO and an adatom, a finer k-mesh than the energies' moved an energy of adsorption by up to 0.01 eV (0.5%), a wider cell (where the site was the same) by 0.01 eV (0.6%), and more held layers by 0.07 eV (3.3%), where the percentages are of those energies' mean size.", "method": "Plane-wave PAW DFT in our DFT code. rev-vdW-DF2 made the structures and vibrations, from starts that learned potentials proposed, and r²SCAN+rVV10, optB88-vdW and RPBE are single points on those structures. optB88-vdW is close kin to rev-vdW-DF2, so their agreement shows little. RPBE has no dispersion, so it binds large fragments too weakly, to the slab and to each other. A star marks what is adsorbed. Energies are electronic, with no zero-point energy unless they say so. PET-MAD ran with D3 dispersion. The slab is Ru100, with its lowest 50 atoms held, in a cell of 1.59 nm² by 25 Å, with a dipole correction. Its k-mesh is 2×2 shifted for structures and 3×3 shifted for energies, which are extrapolated from a Gaussian smearing of 0.2 eV. Each energy had a search for lower electronic states. rev-vdW-DF2's also tested for a magnet, and the other methods have spin only where it found one. In a bond or a structure the slab's atoms are marked (s) and the layer's (l), and z is from the slab's highest atom under the layer alone. Atoms count as bonded within 1.22 times the sum of their covalent radii plus 0.1 Å, and hollows of different stacking aren't told apart. Wavenumbers are with the slab held still, so by the reduced mass the stretch of a bond to one of its atoms is too low, by up to about half where that atom is much the lighter. The layer is held still too, so the stretch of a heavy atom's bond to one of its light atoms can be several times too low. The layer's copies are spectators, and whatever the equation names is added to them. Every structure has that same count, which stay whole on the slab but are arranged anew, and its energy is taken against the layer alone, as its own search arranged it, which needn't be the lowest way. What is added can squeeze the spectators into the rest of a small cell, which can cost more than on a wide face at this coverage. Only a metal atom that is added, bare or in a complex, may bond to spectators, and not if one of its ligands is their like. Any other bond to one counts as another species, and so as another step. Whether such a layer would form, or last at a process's temperature, isn't tested here. Each reactant and product is at its lowest found, in a cell of its own with the whole layer.", "the_layer_alone_in_rev-vdW-DF2": {"copies_by_their_bonds": {"C to 1 Ru (×5)": 2}}, "search": "The learned potential PET-MAD began 18 scans and 40 guesses with the bonds half made, tried tops in 112 further arrangements of the spectators, and refined the lowest. DFT tried 3 of its lowest paths, and a lower one may exist. Moves between sites, of the spectators too, are taken to be faster than the step.", "known_errors": ["Against 15 barriers of small molecules on Ru, Rh, Ir and NiAl, derived from measurements (three are those of functionals that match molecular beams, one of them RPBE), the mean absolute error was 0.41 eV (46% of the mean size) in rev-vdW-DF2, 0.50 (55%) in r²SCAN+rVV10, 0.35 (39%) in optB88-vdW and 0.16 (18%) in RPBE. On average rev-vdW-DF2 put the 7 from the gas 0.56 eV (77%) too low, the 5 splittings on the surface 0.29 eV (31%) too low and the 3 recombinations 0.28 eV (22%) too high. In rev-vdW-DF2, 29 differences between them of over 0.2 eV (0.87 on average) were 58% off, and 86% had the right sign. So rev-vdW-DF2 missed our pass mark (0.2 eV and 25%, with differences under 50% off and 85% right in sign). RPBE met it. Trends between faces are barely tested. No measured case had a halogen, a precursor or a large ligand, or was on Mo or a silicide.", "That check is of clean faces. Among spectators only two values were checked, water's binding among O on Ru and CO's barrier to burning among O on Rh (with 0.44 of a layer, against the measured 0.5), and the mean absolute error was 0.18 eV (20% of the mean size) in rev-vdW-DF2, 0.33 (37%) in r²SCAN+rVV10, 0.18 (21%) in optB88-vdW and 0.27 (30%) in RPBE. These are too few for a pass.", "A lower arrangement may exist. A fragment that is no step's reactant has seldom had such a start.", "Of 161 random states and tops on covered faces, a search twice as long from another seed found one lower by over 0.1 eV for 29 (18%), by 1.12 eV at most, and only a higher one for 25. It found one for 1 of the 2 that had none.", "In 14 random cases with no spin in the narrower cells, VASP's r²SCAN+rVV10 gave the saddles' heights over their two ends within 0.008 eV of this program's on average (1.0% of their mean size), and 0.04 eV at worst."], "outcome": "The top is a saddle that was converged on DFT's forces, with a negative curvature along its mode. DFT relaxations from its two sides gave the structures before and after it. Those could stop at 0.05 eV/Å, so either may be a shelf and no true minimum.", "top_above_the_reactants_eV": {"covered": {"rev-vdW-DF2": 0.15, "r²SCAN+rVV10": 0.14, "optB88-vdW": 0.16, "RPBE": 0.38, "range": "0.24 eV, 116% of their mean size (0.02 eV without RPBE)"}, "clean": {"rev-vdW-DF2": 0.31, "r²SCAN+rVV10": 0.32, "optB88-vdW": 0.33, "RPBE": 0.39}}, "top_above_the_free_molecule_eV": {"covered": {"rev-vdW-DF2": -0.6, "r²SCAN+rVV10": -0.78, "optB88-vdW": -0.63, "RPBE": 0.37, "range": "1.15 eV, 193% of their mean size (0.18 eV without RPBE)", "signs": "differ, but only by RPBE's"}, "clean": {"rev-vdW-DF2": -0.53, "r²SCAN+rVV10": -0.7, "optB88-vdW": -0.54, "RPBE": 0.2}}, "top_above_the_products_eV": {"covered": {"rev-vdW-DF2": 1.35, "r²SCAN+rVV10": 1.56, "optB88-vdW": 1.34, "RPBE": 1.1, "range": "0.46 eV, 34% of their mean size (0.22 eV without RPBE)"}, "clean": {"rev-vdW-DF2": 1.39, "r²SCAN+rVV10": 1.55, "optB88-vdW": 1.39, "RPBE": 1.24}}, "reaction_energy_eV": {"covered": {"rev-vdW-DF2": -1.2, "r²SCAN+rVV10": -1.42, "optB88-vdW": -1.18, "RPBE": -0.72, "range": "0.70 eV, 62% of their mean size (0.24 eV without RPBE)", "signs": "agree"}, "clean": {"rev-vdW-DF2": -1.07, "r²SCAN+rVV10": -1.23, "optB88-vdW": -1.06, "RPBE": -0.86}}, "rise_of_the_top_from_the_clean_face_eV": {"rev-vdW-DF2": -0.08, "r²SCAN+rVV10": -0.08, "optB88-vdW": -0.1, "RPBE": 0.17, "range": "0.27 eV, 251% of their mean size (0.02 eV without RPBE)", "signs": "differ, but only by RPBE's"}, "rates": {"about": "By transition-state theory, at kT/h over the highest in free energy of the top and the two sides, with no tunnelling, diffusion or count of equivalent paths. Where two fragments meet, a constant is per site, and is to be multiplied by both coverages. The adsorbate's atoms vibrate harmonically on a rigid slab, with imaginary modes and those under 50 cm⁻¹ raised to that, which understates the entropy of what is loosely bound. They leave out the layer's own vibrations and the entropy of its arrangements.", "°C": [200, 300, 400], "forward": {"rev-vdW-DF2_zero_point_change_to_the_top_eV": -0.17, "rev-vdW-DF2_prefactor_over_the_top_at_300_°C_per_s": "3.7e+12", "log10_rate_constant_per_s": {"rev-vdW-DF2": [12.7, 12.7, 12.8], "r²SCAN+rVV10": [12.8, 12.8, 12.8], "optB88-vdW": [12.5, 12.6, 12.7], "RPBE": [10.3, 10.7, 11.1], "range": [2.5, 2.1, 1.7], "range_without_RPBE": [0.3, 0.2, 0.1]}}, "backward": {"rev-vdW-DF2_zero_point_change_to_the_top_eV": -0.08, "rev-vdW-DF2_prefactor_over_the_top_at_300_°C_per_s": "2.6e+13", "log10_rate_constant_per_s": {"rev-vdW-DF2": [-0.2, 2.3, 4.0], "r²SCAN+rVV10": [-2.4, 0.4, 2.4], "optB88-vdW": [-0.1, 2.3, 4.0], "RPBE": [2.5, 4.5, 5.9], "range": [4.9, 4.1, 3.5], "range_without_RPBE": [2.3, 1.9, 1.6]}}, "from_the_gas": {"about": "Of an ideal gas that is trapped at every collision, and then either leaves or takes this step, on 15 sites a nm². It assumes a free way to where the path begins, which may be a ready hole in the layer, so the real chance may be orders of magnitude lower.", "collisions_per_site_and_s_at_10_Pa": [12000.0, 11000.0, 10000.0], "log10_chance_per_collision_if_the_way_in_is_free": {"rev-vdW-DF2": [0.0, 0.0, 0.0], "r²SCAN+rVV10": [0.0, 0.0, 0.0], "optB88-vdW": [0.0, 0.0, 0.0], "RPBE": [-6.5, -6.0, -5.6], "range": [6.5, 6.0, 5.6], "range_without_RPBE": [0.0, 0.0, 0.0]}}}, "in_rev-vdW-DF2": {"apart": {"HCOOH*": "O to 1 Ru", "H*": "H to 3 Ru", "HCOO*": "O to 1 Ru (×2)"}, "along_the_path": {"before": {"eV_against_the_top_on_the_structures_mesh": -0.14, "parting_O4–H5_Å": 1.04, "bonded": "O to 1 Ru"}, "top": {"eV_against_the_top_on_the_structures_mesh": 0.0, "parting_O4–H5_Å": 1.33, "bonded": "O to 1 Ru; H to 1 Ru"}, "after": {"eV_against_the_top_on_the_structures_mesh": -1.2, "parting_O4–H5_Å": 3.04, "bonded": "O to 1 Ru (×2); H to 3 Ru"}}, "at_the_top": {"bonds_to_the_slab_Å": {"O1–Ru(s)": [2.15], "H5–Ru(s)": [2.0]}, "own_bonds_Å": {"O1–C2": 1.26, "C2–H3": 1.11, "C2–O4": 1.27}, "bader_charge_e": -0.41, "bader_charges_e": {"O1": -1.14, "C2": 1.57, "H3": 0.06, "O4": -1.09, "H5": 0.18}, "work_function_eV": {"the_layer_alone": 4.08, "with_it": 3.99}, "wavenumbers_cm-1": "1038i 85 91 138 230 286 297 645 694 905 961 1295 1333 1554 2906", "to_the_nearest_spectators_Å": ["O1–H(l) 2.13", "O4–H(l) 2.57"], "structure_Å": "O1 0.00 0.00 2.10; C2 -0.81 -0.46 2.95; H3 -0.46 -0.50 4.00; O4 -1.99 -0.90 2.74; H5 -2.21 -0.88 1.42; Ru(s) -0.26 0.17 -0.03; Ru(s) -2.96 0.18 -0.10; H(l) 1.37 1.57 2.53; H(l) -4.49 -1.42 2.53"}}, "notes": ["Some of the clean face's values are from a cell of another width."], "doubts": ["The barrier to getting through the layer from the gas has no estimate here, and may be what limits this step."], "run_times": ["a search for a fragment's layers with the learned potential PET-MAD (244 atoms): 4,527 s on 16 vCPUs (AMD EPYC).", "anneals by molecular dynamics, and relaxations with a learned potential, and not DFT (132 atoms): 118 s on one shared H100.", "relaxations with a learned potential, and not DFT (132 atoms): 2 s on one shared H100.", "rev-vdW-DF2 relaxation of a slab in our DFT code, 4 runs (132 atoms): 571 to 856 s each on 16 vCPUs (AMD EPYC).", "rev-vdW-DF2 single point on a slab in our DFT code, with a search for lower electronic states, 3 runs (132 atoms): 70 to 841 s each on 16 vCPUs (AMD EPYC, Intel Xeon).", "a search for a fragment's poses with the learned potential PET-MAD (105 atoms): 618 s on 16 vCPUs (AMD EPYC).", "a search for a step's saddles with the learned potential PET-MAD, 2 runs (105 to 137 atoms): 1,707 to 2,145 s each on 16 vCPUs (AMD EPYC, Intel Xeon).", "a search for a fragment's poses among spectators with the learned potential PET-MAD (137 atoms): 588 s on 16 vCPUs (AMD EPYC).", "rev-vdW-DF2 search for a saddle and its ends in our DFT code, with the learned potential PET-MAD choosing the steps (137 atoms): 5,951 s on 16 vCPUs (Intel Xeon).", "r²SCAN+rVV10 single point on a slab in our DFT code, with a search for lower electronic states, 2 runs (132 to 137 atoms): 1,243 to 1,544 s each on 16 vCPUs (Intel Xeon).", "optB88-vdW single point on a slab in our DFT code, with a search for lower electronic states, 2 runs (132 to 137 atoms): 302 to 393 s each on 16 vCPUs (Intel Xeon).", "RPBE single point on a slab in our DFT code, with a search for lower electronic states, 2 runs (132 to 137 atoms): 130 to 163 s each on 16 vCPUs (AMD EPYC, Intel Xeon).", "a run of our DFT code that needed more memory (137 atoms): 1,160 s on 16 vCPUs (AMD EPYC).", "rev-vdW-DF2 single point on a slab in our DFT code, with a search for lower electronic states (137 atoms): 408 s on 32 vCPUs (AMD EPYC).", "rev-vdW-DF2 force constants of an adsorbate by finite differences in our DFT code (137 atoms): 1,131 s on 16 vCPUs (AMD EPYC)."]}